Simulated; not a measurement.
{"formula": "Ca2RuIrO6", "space_group": "C2/m", "property": "effective masses", "method": {"name": "r²SCAN without spin–orbit coupling or phonons, as the bare bands' conductivity masses, averaged over each edge's carriers at 300 K", "program": "The DFT code and BoltzTraP2 26.3.1", "known_error": "We have no test on magnets or on bands as narrow as its holes', whose masses depend strongly on the functional, and whose real carriers often hop as small polarons."}, "notes": ["A carrier's mass is the harmonic mean over directions.", "The distance to the next band is the least at one k-point, among the states within 0.1 eV of the edge.", "Spin–orbit coupling on its heavy atoms can change the masses markedly.", "The moments are held in their order, which a real crystal may have lost at 300 K. Another order, even of nearly the same energy, can halve or double a heavy mass.", "Values are capped at 50 mₑ. A heavier mass is only rough, and the interpolation's noise can make it far too light.", "The remaining notes are on the crystal's structure and ground state.", "The magnetic orders were compared without spin–orbit coupling, which is strong on Ru and Ir, and can change which is lowest.", "r²SCAN can choose the wrong magnetic order, or give one to a crystal that really has none."], "caution": "Some of these results are doubtful; see the notes after them.", "values": {"electron_mass_mₑ": 1.8, "electron_masses_by_direction_mₑ": {"along c": 0.97, "along b": 1.5, "along a": "over 50"}, "electron_density_of_states_mass_mₑ": 3.1, "effective_density_of_conduction_states_at_300_K_per_cm3": 1.4e+20, "distance_to_the_next_conduction_band_of_its_spin_eV": 0.39, "hole_mass_mₑ": 4.4, "hole_masses_by_direction_mₑ": {"along b": 1.7, "at 22° from c": 11, "at 15° from [101]": "over 50"}, "hole_density_of_states_mass_mₑ": 9.4, "effective_density_of_valence_states_at_300_K_per_cm3": 7.2e+20, "distance_to_the_next_valence_band_of_its_spin_eV": 0.25}, "structure": {"cell": {"a": 9.762, "b": 3.158, "c": 7.287, "beta": 90.13}, "sites": [["Ca", "4i", 0.249, 0, 0.7519], ["Ru", "2a", 0, 0, 0], ["Ir", "2c", 0, 0, 0.5], ["O", "4i", 0.0743, 0, 0.2486], ["O", "4i", 0.3736, 0, 0.4517], ["O", "4i", 0.3732, 0, 0.052]], "relaxed_in": "r²SCAN", "starting_structure": "a calculated one, made by putting other elements into a structure from the Materials Project or the Crystallography Open Database and relaxing it with the learned potential PET-OMat"}, "ground_state": {"method": "r²SCAN", "program": "dft", "energy_above_hull_meV_per_atom": 6, "magnetic_order": "antiferromagnetic"}, "notes_on_the_results": {"notes": ["Electrons: 0.97 mₑ along c, 1.54 along b and 50 along a, with a harmonic mean of 1.76. Their density-of-states mass, with all bands and valleys, is 3.11 mₑ. At the edge's own wavevector, the next band of its spin lies 0.56 eV higher. Among the states within 0.1 eV of the edge, that vertical distance falls to about 0.39 eV.", "Holes: 1.74 mₑ along b, 11.4 at 22° from c and 70 at 15° from [101], with a harmonic mean of 4.44. Their density-of-states mass, with all bands and valleys, is 9.40 mₑ. At the edge's own wavevector, the next band of its spin lies 0.51 eV lower. Among the states within 0.1 eV of the edge, that vertical distance falls to about 0.25 eV.", "The gap of these bands, 0.16 eV, is well under HSE06's, 1.44, but HSE06 can overstate the gaps of such compounds, so either may be the nearer.", "The real crystal may be a metal, without these band edges.", "The magnetic cell is twice as large as the crystal's primitive cell. That folds the bands, so the next band can be the same one, brought from another wavevector.", "The remaining notes are on the crystal's structure and ground state.", "In its magnetic order, a distortion strains the crystal by up to 0.5% and shifts atoms by up to 0.02 Å, which is averaged out in the structure that is given.", "Without a U, the gap in r²SCAN of a compound with moments on an open d shell can be several times too narrow."]}, "run_times": {"this_property": ["r²SCAN single point with band energies, 6 runs (20 atoms, 192 k-points, spin-polarised): from 20 s (bands at 1 k-point) to 62 s (bands at 301 k-points) on 16 vCPUs (AMD EPYC), summing to 4.2 min.", "BoltzTraP2, band interpolation and Boltzmann transport (20 atoms, 10 bands, 650 irreducible k-points): 13 s on 4 vCPUs (AMD EPYC).", "Together these used 69 vCPU-minutes."]}}